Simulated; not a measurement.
{"formula": "Tl2ZnCoF6", "space_group": "Fm-3m", "property": "magnetic ground state among collinear orders", "method": {"name": "r²SCAN+U (U = 2.3 eV on Co)", "program": "dft", "known_error": "On oxides and halides with a U in our tests, it told rightly whether a magnet has a net moment or is an antiferromagnet in 158 of 184, missed measured ordered moments by 0.3 μB on average, and gave an order to 10 of 11 that really have none. Its competing phases and elements may have used any of our builds. Put on one zero, their energies agreed within 0.13 meV per atom in nine of ten, but about one magnetic run in fifty ended in another state."}, "notes": ["The moments are spins alone, and a site's is that within a sphere whose radius is about 0.4 of its atom's shortest bond.", "The values with spin–orbit coupling rest on a further run, with no atom moved and the spins started along c. All the others leave it out.", "In our tests on five chlorides and bromides, the gap in r²SCAN with a U was up to 1.5 eV too narrow. We have tested no fluoride, whose gap may be several eV too narrow.", "With a U, an order of the d orbitals can distort a crystal far more than it really does."], "caution": "Some of these results are doubtful; see the notes after them.", "values": {"magnetic_order": "antiferromagnetic", "kind_of_order_is_decided_in_this_method": true, "net_moment_μB_per_formula_unit": 0.0, "site_moments_μB": {"Co": [2.66, -2.66]}, "with_spin_orbit": {"sizes_of_spin_moments_μB": {"Co": 2.66}}, "without_it_on_the_same_k_points": {"sizes_of_spin_moments_μB": {"Co": 2.66}}, "list_of_orders": [{"order": "the ground state's order (spins opposed in 2/3 of the Co–Co pairs at 5.84 Å)", "energy_meV_per_magnetic_atom": -2.5}, {"order": "spins opposed in half of the Co–Co pairs at 5.84 Å", "energy_meV_per_magnetic_atom": -1.7}, {"order": "parallel spins", "energy_meV_per_magnetic_atom": 0}, {"order": "no moments", "energy_meV_per_magnetic_atom": 2830}]}, "structure": {"cell": {"a": 8.259}, "sites": [["Tl", "8c", 0.25, 0.25, 0.25], ["Zn", "4a", 0, 0, 0], ["Co", "4b", 0.5, 0.5, 0.5], ["F", "24e", 0.2491, 0, 0]], "relaxed_in": "r²SCAN+U (U = 2.3 eV on Co)", "starting_structure": "a calculated one from the Alexandria database"}, "ground_state": {"method": "r²SCAN+U", "program": "dft", "energy_above_hull_meV_per_atom": 2}, "notes_on_the_results": {"notes": ["By their coarse meshes of k-points, the list's energies can be several meV off.", "The crystal's relaxation began in space group I4/mmm with 10 atoms in the primitive cell, and ended within 0.03 Å of the higher symmetry of space group Fm-3m.", "Spins are opposed in 2/3 of the Co–Co pairs at 5.84 Å and in none at 8.26 Å. The spins form alternating (001) layers, 4.1 Å apart.", "This is the lowest state found from four collinear starts. The list's distances and energies, per Co, are from rougher runs with fewer k-points, on the structure relaxed from parallel spins. With the two compared states relaxed and with the full k-points, this state lies 2.4 meV per Co below parallel spins. In the list, the state at +2830 is a metal.", "The electrons with a U may settle in several states, and this is the lowest that a search found in this cell. The orbitals with a U have less symmetry than the starting structure, and the atoms were free to follow. A run that starts from free atoms' orbitals, with high parallel spins, ends instead in another insulating state. That lies 9 meV per atom above the lowest state that a search of the orbitals finds, with both on a starting guess that a learned potential had relaxed and DFT hadn't."]}}